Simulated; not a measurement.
{"formula": "C23H14O3", "space_group": "P-1", "property": "refractive index and optical absorption", "method": {"name": "r²SCAN+rVV10 by independent particles, moved to HSE06's gap, without excitons, local fields, phonons or spin–orbit coupling", "program": "dft", "known_error": "In our tests on three crystals of molecules or rare-gas atoms the refractive index was 6 to 9% too high, partly because their relaxed cells are denser than the measured ones."}, "notes": ["Local fields, which are strong in a molecule or a molecular ion, would lower the index most along its bonds, and can halve the birefringence, though they hardly changed a carbonate's.", "The onsets rest on HSE06's gap, which is too narrow in such crystals, and leave out excitons, which lower a real edge and so take back much of that error, or reverse it. In our two tests, that gap lay 0.3 and 0.4 eV above the measured edge of absorption.", "Coordinates of k are in the reciprocal axes of the conventional cell.", "The remaining notes are on the crystal's structure and ground state.", "In a crystal of molecules, the gap in r²SCAN+rVV10 was typically 35 to 45% narrower than by G₀W₀ in our tests."], "values": {"refractive_index_at_long_wavelengths": 1.87, "electronic_permittivity": 3.51, "refractive_index_at_589_nm": 1.96, "refractive_index_at_589_nm_by_polarisation": {"at 8° from a": 1.77, "at 39° from b": 1.98, "at 20° from c": 2.11}, "birefringence_at_long_wavelengths": 0.253, "birefringence_at_589_nm": 0.344, "abbe_number": 12, "onset_of_direct_absorption_at_1_per_μm_eV": 3.26, "onset_above_band_gap_eV": 0.04, "onset_of_direct_absorption_at_10_per_μm_eV": 3.32, "direct_absorption_at_589_nm_per_μm": 0, "efficiency_of_an_ideal_solar_cell_0.5_μm_thick_by_direct_absorption_percent": 2.1}, "structure": {"cell": {"a": 9.208, "b": 9.585, "c": 10.153, "alpha": 63.21, "beta": 81.57, "gamma": 84.43}, "sites": [["C", "2i", 0.0222, 0.1184, 0.1858], ["C", "2i", 0.0665, 0.1257, 0.6189], ["C", "2i", 0.0636, 0.847, 0.4453], ["C", "2i", 0.0876, 0.99, 0.7479], ["C", "2i", 0.0933, 0.6186, 0.2066], ["C", "2i", 0.1137, 0.4914, 0.1741], ["C", "2i", 0.1534, 0.0908, 0.2493], ["C", "2i", 0.1729, 0.955, 0.3804], ["C", "2i", 0.1891, 0.7419, 0.1366], ["C", "2i", 0.2271, 0.4898, 0.0663], ["C", "2i", 0.2568, 0.3512, 0.0399], ["C", "2i", 0.2757, 0.4801, 0.755], ["C", "2i", 0.2736, 0.2004, 0.1801], ["C", "2i", 0.2898, 0.3511, 0.9057], ["C", "2i", 0.3041, 0.7389, 0.032], ["C", "2i", 0.3207, 0.4105, 0.65], ["C", "2i", 0.3216, 0.6153, 0.9948], ["C", "2i", 0.3253, 0.481, 0.4965], ["C", "2i", 0.3407, 0.2079, 0.8889], ["C", "2i", 0.3694, 0.2549, 0.7275], ["C", "2i", 0.386, 0.3938, 0.422], ["C", "2i", 0.4329, 0.1686, 0.6537], ["C", "2i", 0.442, 0.2409, 0.4993], ["H", "2i", 0.0041, 0.6206, 0.2885], ["H", "2i", 0.0057, 0.2239, 0.0849], ["H", "2i", 0.0399, 0.3949, 0.2292], ["H", "2i", 0.0807, 0.7425, 0.5464], ["H", "2i", 0.1522, 0.2101, 0.5667], ["H", "2i", 0.1891, 0.9682, 0.797], ["H", "2i", 0.1752, 0.8404, 0.1631], ["H", "2i", 0.2739, 0.9357, 0.4299], ["H", "2i", 0.2866, 0.6012, 0.4367], ["H", "2i", 0.3791, 0.8344, 0.9792], ["H", "2i", 0.3923, 0.4453, 0.3019], ["H", "2i", 0.411, 0.6143, 0.9129], ["H", "2i", 0.4743, 0.0496, 0.7142], ["H", "2i", 0.4908, 0.1788, 0.4363], ["O", "2i", 0.2342, 0.6154, 0.7207], ["O", "2i", 0.3542, 0.077, 0.9894], ["O", "2i", 0.3887, 0.1829, 0.2334]], "relaxed_in": "r²SCAN+rVV10", "starting_structure": "a measured one from the Crystallography Open Database"}, "ground_state": {"method": "r²SCAN+rVV10", "program": "dft", "energy_above_hull_meV_per_atom": 235, "magnetic_order": "none"}, "notes_on_the_results": {"notes": ["Every transition is moved up by 1.00 eV, which makes the least direct gap 3.26 eV, as in HSE06. The band gap in HSE06 is 3.22 eV, and without phonons nothing is absorbed between the two.", "The transition across r²SCAN+rVV10's least direct gap, at the zone-boundary point k = (0.5, 0, 0), is weak: its Kane energy 2|p|²/m is 0.15 eV, as a mean over polarisations. The first transition at that point whose mean Kane energy is 1 eV or more lies 1.34 eV higher. But absorption is strong just above that gap, so the transition across the least direct gap doesn't describe the edge.", "Some polarisation reaches 1 per μm at 3.26 eV, and at 3.95 eV all of them do, a spread of 0.69 eV. The first polarisation lies at 17° from c and the last at 22° from a, 69° apart. In between, the strongest absorption falls back to 0.11 per μm, at 3.55 eV.", "Up to 10 eV, the mean ε₂, smoothed by 0.1 eV, has 6 peaks, of which the lowest in energy and the most prominent are 0.77 at 3.4 eV, 3.4 at 3.8 eV, 4.8 at 5.0 eV and 4.4 at 6.6 eV.", "The remaining notes are on the crystal's structure and ground state.", "Its volume ends 7% smaller than in the measured structure from which it began. The calculation leaves out thermal and zero-point expansion."]}, "run_times": {"this_property": ["HSE06 single point with band energies (80 atoms, 12 k-points, bands at 7 k-points): 51 s on 32 vCPUs (Intel Xeon).", "r²SCAN+rVV10 single point with independent-particle optics (80 atoms, 3×3×3 k-mesh, 316 bands, k·p interpolation between the k-points): 93 s on 16 vCPUs (Intel Xeon).", "r²SCAN+rVV10 single point with independent-particle optics (80 atoms, 3×3×3 k-mesh, 1 k-point for the optics, 103 empty bands): 31 s on 16 vCPUs (AMD EPYC).", "Together these used 60 vCPU-minutes."]}}